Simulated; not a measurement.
{"formula": "K2SnS4", "space_group": "C2/m", "property": "electric field gradients and quadrupole couplings", "method": {"name": "r²SCAN+rVV10", "program": "dft", "known_error": "In our tests on 74 crystals, 83 quadrupole couplings of various elements lay typically 10% from the measured ones, and within 25% four times in five, though small ones can be far off."}, "notes": ["The gradients are for atoms at rest. Vzz is the tensor's principal value of largest size. A coupling is the size of eQVzz/h, for the isotope's tabulated quadrupole moment Q (Stone, IAEA, INDC(NDS)-0833, 2021). A site's number counts its element's sites in the structure's order.", "Spin–orbit coupling is left out, which can move the gradients at and beside Sn. In our tests it moved some heavy elements' by next to nothing, and Bi's in Bi₂Se₃ by over half.", "The remaining notes are on the crystal's structure and ground state.", "The gap in r²SCAN+rVV10 is typically 20 to 30% too narrow, by our tests."], "caution": "Some of these results are doubtful; see the notes after them.", "values": {"sites": {"K1": {"Vzz_1e21_V_per_m2": 0.75, "asymmetry": 0.91, "Vzz_axis": "along b", "isotope": "39K", "quadrupole_coupling_size_MHz": 1.09, "highest_NQR_line_MHz": 0.616}, "K2": {"Vzz_1e21_V_per_m2": -0.29, "asymmetry": 0.88, "Vzz_axis": "along c (towards a neighbouring S)", "isotope": "39K", "quadrupole_coupling_size_MHz": 0.422, "highest_NQR_line_MHz": 0.237}, "Sn": {"Vzz_1e21_V_per_m2": -16.6, "asymmetry": 0.35}, "S1": {"Vzz_1e21_V_per_m2": 15.4, "asymmetry": 0.08, "isotope": "33S", "quadrupole_coupling_size_MHz": 25.8, "highest_NQR_line_MHz": 12.9}, "S2": {"Vzz_1e21_V_per_m2": 16.7, "asymmetry": 0.0, "isotope": "33S", "quadrupole_coupling_size_MHz": 27.9, "highest_NQR_line_MHz": 14.0}, "S3": {"Vzz_1e21_V_per_m2": 23.9, "asymmetry": 0.74, "isotope": "33S", "quadrupole_coupling_size_MHz": 40.2, "highest_NQR_line_MHz": 21.9}}}, "structure": {"cell": {"a": 14.456, "b": 7.167, "c": 9.325, "beta": 123.24}, "sites": [["K", "4i", 0.0843, 0, 0.3473], ["K", "4i", 0.3485, 0, 0.206], ["Sn", "4i", 0.3307, 0, 0.7738], ["S", "4i", 0.1615, 0, 0.7487], ["S", "4i", 0.369, 0, 0.5626], ["S", "8j", 0.08, 0.2362, 0.0259]], "relaxed_in": "r²SCAN+rVV10", "starting_structure": "a guess, made by putting other elements into a known structure and scaling its cell"}, "ground_state": {"method": "r²SCAN+rVV10", "program": "dft", "energy_above_hull_meV_per_atom": 53, "magnetic_order": "none"}, "notes_on_the_results": {"notes": ["Where the asymmetry is near 1, Vzz's sign and axis say little."]}, "run_times": {"this_property": ["r²SCAN+rVV10 single point with electric field gradients (14 atoms, 96 k-points): 17 s on 16 vCPUs (Intel Xeon)."]}}